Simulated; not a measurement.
{"formula": "Ba4SrF10", "space_group": "I4/m", "property": "electronic permittivity and Born charges", "method": {"name": "HSE06 perturbation theory, with the ions held, on the structure from r²SCAN", "program": "dft", "known_error": "In our tests of HSE06 on 19 crystals without moments, the electronic permittivity was typically 2% from the measured one, and at worst 35% too low."}, "notes": ["The indices and the reflectance, at normal incidence, hold well below the gap and above the vibrations, and the polarisability is by Clausius and Mossotti's relation.", "Tensors have x along a and y in the plane of a and b, and a Born tensor is that of the atom at its site's listed position, with a row for each direction of the field. An element's sites are numbered in the structure's order.", "The structure's stability wasn't tested in HSE06.", "The remaining notes are on the crystal's structure and ground state.", "The gap of a halide in r²SCAN is typically 25 to 35% too narrow, by our tests."], "structure": {"cell": {"a": 9.664, "c": 6.119}, "sites": [["Ba", "8h", 0.2024, 0.3991, 0], ["Sr", "2a", 0, 0, 0], ["F", "4d", 0, 0.5, 0.25], ["F", "16i", 0.0967, 0.1931, 0.2406]], "relaxed_in": "r²SCAN", "starting_structure": "a calculated one from the Alexandria database"}, "values": {"electronic_permittivity": 2.19, "refractive_index": 1.48, "principal_refractive_indices": [1.479, 1.479, 1.48], "birefringence": 0.0, "reflectance_below_the_gap": 0.037, "electronic_polarisability_Å3_per_formula_unit": 19.4, "electronic_permittivity_tensor": [[2.19, 0, 0], [0, 2.19, 0], [0, 0, 2.19]], "born_charges_e": [{"site": "Ba", "mean": 2.57, "tensor": [[2.59, 0, 0], [0, 2.54, 0], [0, 0, 2.57]]}, {"site": "Sr", "mean": 2.43, "tensor": [[2.43, 0.01, 0], [-0.01, 2.43, 0], [0, 0, 2.43]]}, {"site": "F1", "mean": -1.29, "tensor": [[-1.29, 0, 0], [0, -1.29, 0], [0, 0, -1.28]]}, {"site": "F2", "mean": -1.27, "tensor": [[-1.28, 0.02, 0.01], [0.02, -1.24, 0.03], [0.01, 0.04, -1.27]]}]}, "ground_state": {"method": "r²SCAN", "program": "dft", "energy_above_hull_meV_per_atom": 8, "magnetic_order": "none"}, "run_times": {"this_property": ["HSE06 single point (15 atoms, 3×3×3 k-mesh): 11 s on 16 vCPUs (AMD EPYC).", "HSE06 DFPT permittivity and Born charges with their ground state (15 atoms, 3×3×3 k-mesh, further k-points of its own for the field's response): 45 s on 32 vCPUs (AMD EPYC).", "Together these used 27 vCPU-minutes."]}}